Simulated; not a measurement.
{"formula": "BaLaCuTeS2", "space_group": "Cmcm", "property": "effective masses", "method": {"name": "r²SCAN+rVV10 without spin–orbit coupling or phonons, as the bare bands' conductivity masses, averaged over each edge's carriers at 300 K", "program": "The DFT code and BoltzTraP2 26.3.1", "known_error": "In our tests against HSE06 with spin–orbit coupling, r²SCAN's mean masses were 8% off for the electrons of 12 semiconductors and 13% off for the holes of nine, which were mostly too light."}, "notes": ["A carrier's mass is the harmonic mean over directions.", "The distance to the next band is the least at one k-point, among the states within 0.1 eV of the edge.", "Spin–orbit coupling on its heavy atoms can change the masses markedly.", "Coordinates of k are in the reciprocal axes of the conventional cell.", "The remaining notes are on the crystal's structure and ground state.", "r²SCAN+rVV10 puts Cu's and Ag's filled d levels too high, so such a compound's gap is typically 0.6 to 1.1 eV too narrow, and can close."], "structure": {"cell": {"a": 4.226, "b": 14.329, "c": 11.583}, "sites": [["Ba", "4c", 0, 0.2204, 0.25], ["La", "4a", 0, 0, 0], ["Cu", "4c", 0, 0.5228, 0.25], ["Te", "4c", 0, 0.9098, 0.25], ["S", "8f", 0, 0.3813, 0.587]], "relaxed_in": "r²SCAN+rVV10", "starting_structure": "a calculated one from the Open Quantum Materials Database"}, "values": {"electron_mass_mₑ": 0.73, "electron_masses_by_direction_mₑ": {"along a": 0.4, "along c": 0.95, "along b": 1.7}, "electron_density_of_states_mass_mₑ": 0.9, "effective_density_of_conduction_states_at_300_K_per_cm3": 2.1e+19, "conduction_bottom_at": "zone-boundary point k = (0, 1, 0)", "distance_to_the_next_conduction_band_eV": 0.35, "hole_mass_mₑ": 0.74, "hole_masses_by_direction_mₑ": {"along a": 0.3, "along c": 1.6, "along b": 17}, "hole_density_of_states_mass_mₑ": 1.5, "effective_density_of_valence_states_at_300_K_per_cm3": 4.4e+19, "valence_top_at": "Γ", "distance_to_the_next_valence_band_eV": 0.13}, "ground_state": {"method": "r²SCAN+rVV10", "program": "dft", "energy_above_hull_meV_per_atom": 66, "magnetic_order": "none"}, "run_times": {"this_property": ["r²SCAN+rVV10 single point with band energies, 5 runs (12 atoms, 24 k-points): from 9 s (bands at 40 k-points) to 26 s (bands at 320 k-points) on 16 vCPUs (AMD EPYC), summing to 91 s.", "BoltzTraP2, band interpolation and Boltzmann transport (12 atoms, 6 bands, 342 irreducible k-points): 4 s on 4 vCPUs (Intel Xeon).", "Together these used 25 vCPU-minutes."]}}